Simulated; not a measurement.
{"formula": "V2CrRu", "space_group": "P4/mmm", "property": "orbital make-up of the electronic states", "method": {"name": "r²SCAN, with Löwdin's projections of the states", "program": "our DFT code", "known_error": "In our tests on 61 crystals, our DFT code and VASP agreed within 0.05 eV on a centre and 1 point on a share nine times in ten, but another choice of orbitals often changes a share by 10 to 60% of itself, and typically moves a centre by 0.1 eV, or by 0.3 for an early metal's d and 0.7 for a metal's p."}, "notes": ["Our DFT code projects the states on free atoms' orbitals, made orthogonal by Löwdin's method, and our own script averages over energy, so counts and shares are approximate.", "A shell's centre is the mean energy of the middle 80% of its filled states, over all its element's atoms, and its marks are the means around their 10% and 90% points. Its count includes its share of the bonds, so a formally empty shell has one too.", "Energies are from the Fermi level, and states are counted down to −12 eV, or −17 for V 3d and Cr 3d. A shell may have gaps between its marks, so its centre is a mean and needn't be a level. Weight in a distant band can pull a mark far out, and the centre too.", "Densities of states are of both spins, and are converged to about 5%, except beside narrow peaks and in dips. Those at the Fermi level are averaged over about 0.1 eV, so beside a steep edge they take in its tail.", "The rest of the states lies in shells that aren't named, such as most elements' outer s, or in no orbital, as between the atoms. Most metals' empty p shells aren't projected on, so their neighbours' counts and shares take in part of that weight.", "The remaining notes are on the crystal's structure and ground state.", "r²SCAN puts the magnetic metals Cr, Fe and Co too low in energy beside many of their compounds, so one that has been made can seem unstable, most of all where that element is among its competing phases.", "r²SCAN can give a metal moments that are too large, or that the real one lacks, and can choose the wrong order."], "structure": {"cell": {"a": 2.95, "c": 5.934}, "sites": [["V", "2g", 0, 0, 0.2414], ["Cr", "1c", 0.5, 0.5, 0], ["Ru", "1d", 0.5, 0.5, 0.5]], "relaxed_in": "r²SCAN", "starting_structure": "a calculated one from the Open Quantum Materials Database"}, "values": {"filled_shells": {"V 3d": {"electrons_per_atom": 3.8, "centre_eV": -2.36, "lower_mark_eV": -4.4, "upper_mark_eV": -0.8}, "Cr 3d": {"electrons_per_atom": 5.2, "centre_eV": -2.08, "lower_mark_eV": -3.8, "upper_mark_eV": -0.9}, "Ru 4d": {"electrons_per_atom": 7.3, "centre_eV": -3.44, "lower_mark_eV": -4.9, "upper_mark_eV": -1.6}}, "states_at_the_fermi_level_per_eV_per_atom": 0.54, "mean_states_per_eV_per_atom_in_ranges_from_the_fermi_level": {"−1.5 to 0 eV": 0.82, "−0.3 to 0 eV": 0.43, "0 to 0.3 eV": 0.67, "0 to 1.5 eV": 1.36}, "shares_at_the_fermi_level_percent": {"V 3d": 60, "Ru 4d": 16, "Cr 3d": 15, "the rest": 9}, "states_at_the_fermi_level_per_eV_per_atom_of_its_element": {"V 3d": 0.64, "Cr 3d": 0.33, "Ru 4d": 0.34}}, "ground_state": {"method": "r²SCAN", "program": "our DFT code", "energy_above_hull_meV_per_atom": 19, "magnetic_order": "ferrimagnetic"}, "notes_on_the_results": {"notes": ["Within 1.5 eV of the Fermi level the density of states, per eV and atom and averaged over about 0.1 eV, is highest (2.58) at +1.30 eV. Within 1.5 eV of the Fermi level it is lowest (0.38) at −0.40 eV."]}, "run_times": {"this_property": ["Our DFT code, r²SCAN single point with density of states (4 atoms, 864 k-points, 5,324-point k-mesh for the density of states, spin-polarised): 60 s on 4 vCPUs (AMD EPYC)."]}}